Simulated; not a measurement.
{"formula": "Ba5Cr3O13", "space_group": "P2_1", "property": "refractive index and optical absorption", "method": {"name": "r²SCAN+U by independent particles, moved to HSE06's gap, without excitons, local fields, phonons or spin–orbit coupling", "program": "dft", "known_error": "We have no test on magnets, and in our tests on 54 other crystals with direct gaps over 1.2 eV, it missed the refractive index measured below the gap by 3% on average."}, "notes": ["HSE06 can hold up moments and open a false gap in a compound that is really a metal, as many with one d electron or a mixed valence are.", "The onsets share the error of HSE06's gap. In our tests on 44 magnetic insulators of 3d metals, HSE06 missed the measured gap, mostly an edge of absorption, by 0.7 eV on average, and was usually too wide.", "Coordinates of k are in the reciprocal axes of the conventional cell.", "The remaining notes are on the crystal's structure and ground state.", "r²SCAN+U can choose the wrong magnetic order, or give one to a crystal that really has none."], "caution": "Some of these results are doubtful; see the notes after them.", "structure": {"cell": {"a": 10.383, "b": 7.91, "c": 10.373, "beta": 119.63}, "sites": [["Ba", "2a", 0.012, 0.0001, 0.2397], ["Ba", "2a", 0.2246, 0, 0.9778], ["Ba", "2a", 0.2308, 0.5027, 0.2138], ["Ba", "2a", 0.3265, 0.2509, 0.6705], ["Ba", "2a", 0.3273, 0.7537, 0.6729], ["Cr", "2a", 0.0395, 0.4993, 0.4076], ["Cr", "2a", 0.375, 0.4991, 0.9666], ["Cr", "2a", 0.4087, 0.0017, 0.3727], ["O", "2a", 0.0054, 0.9755, 0.003], ["O", "2a", 0.0926, 0.6727, 0.3497], ["O", "2a", 0.1037, 0.3252, 0.3631], ["O", "2a", 0.1297, 0.5011, 0.5959], ["O", "2a", 0.1492, 0.0006, 0.6703], ["O", "2a", 0.2637, 0.6724, 0.9139], ["O", "2a", 0.2662, 0.325, 0.9065], ["O", "2a", 0.3362, 0.9996, 0.483], ["O", "2a", 0.3519, 0.1689, 0.2649], ["O", "2a", 0.359, 0.8321, 0.2682], ["O", "2a", 0.4093, 0.5059, 0.5309], ["O", "2a", 0.4669, 0.5004, 0.8689], ["O", "2a", 0.4851, 0.5016, 0.1545]], "relaxed_in": "r²SCAN+U (U = 1 eV on Cr)", "starting_structure": "a calculated one from the Alexandria database"}, "values": {"refractive_index_at_long_wavelengths": 2.03, "electronic_permittivity": 4.11, "refractive_index_at_589_nm": 1.87, "refractive_index_at_589_nm_by_polarisation": {"at 26° from a": 1.69, "along b": 1.91, "at 56° from c": 1.99}, "birefringence_at_long_wavelengths": 0.125, "birefringence_at_589_nm": 0.302, "abbe_number": null, "onset_of_direct_absorption_at_1_per_μm_eV": 1.71, "onset_above_band_gap_eV": 0.02, "onset_of_direct_absorption_at_10_per_μm_eV": 1.71, "direct_absorption_at_589_nm_per_μm": 0, "efficiency_of_an_ideal_solar_cell_0.5_μm_thick_by_direct_absorption_percent": 19.4}, "ground_state": {"method": "r²SCAN+U", "program": "dft", "energy_above_hull_meV_per_atom": 5, "magnetic_order": "ferromagnetic", "kind_of_order_is_decided_in_this_method": false}, "notes_on_the_results": {"notes": ["Every transition is moved up by 1.47 eV, which makes the least direct gap 1.71 eV, as in HSE06. That is also its band gap, to within 0.02 eV.", "The transition across r²SCAN+U's least direct gap, at the zone-boundary point k = (0.5, 0, −0.5), is forbidden or nearly so: its Kane energy 2|p|²/m is under 0.01 eV. No transition at that point up to 3.0 eV higher has a mean Kane energy of 1 eV. But absorption is strong just above that gap, so the transition across the least direct gap doesn't describe the edge.", "Up to 9 eV, the mean ε₂, smoothed by 0.1 eV, has 7 peaks, of which the lowest in energy and the most prominent are 3.3 at 1.8 eV, 2.8 at 5.3 eV, 4.5 at 7.0 eV and 5.6 at 8.3 eV.", "The mean index rises by 1.0626 from 656 to 486 nm, for an Abbe number of 0.8, which doesn't count, since the crystal absorbs at or near those wavelengths.", "Sunlight (AM1.5G) offers 22.8 mA/cm² above the band gap of 1.69 eV, of which a film 500 nm thick on a mirror, with no reflection at its front, absorbs 15.3. With only the radiative loss of a perfect absorber with that gap, a film's efficiency would be 19.4%. That is as uncertain as the absorption near the edge.", "The shift exceeds the gap that it corrects, so the strength of the absorption near the edge is uncertain. Where that absorption is strong, the index is uncertain too, even at long wavelengths. In a magnet one shift for all transitions is crude, and those within an ion's own shell, which colour many such crystals, are missing.", "The remaining notes are on the crystal's structure and ground state.", "The magnetic order is undecided, since the lowest states are too close to rank with confidence.", "In our tests on oxides of tetravalent or pentavalent Cr, so narrow a gap in r²SCAN with a U was typically a quarter of HSE06's. So it may be several times too narrow, though the only one that we could set against measurement was too wide."]}, "run_times": {"this_property": ["HSE06 single point with band energies (42 atoms, 12 k-points, bands at 5 k-points, spin-polarised): 2.8 min on 32 vCPUs (AMD EPYC).", "r²SCAN+U single point with independent-particle optics (42 atoms, 60 k-points, 30-point k-mesh for the optics, 399 bands, k·p interpolation between the k-points, spin-polarised): 4.6 min on 16 vCPUs (AMD EPYC).", "r²SCAN+U single point with independent-particle optics (42 atoms, 60 k-points, 1 k-point for the optics, 130 empty bands, spin-polarised): 8.3 min on 16 vCPUs (Intel Xeon).", "Together these used 4.9 vCPU-hours."]}}